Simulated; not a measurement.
{"formula": "C12H12Cl2GaN", "space_group": "P2_1", "property": "relaxed structure and formation energy", "method": {"name": "r²SCAN+rVV10", "program": "dft", "known_error": "On molecular and organic crystals with hydrogen in our tests, none with a Hubbard U, it put 14 formation energies 0.1 eV per atom below their measured enthalpies, and made volumes 5% too small, on average. Its competing phases and elements may have used any of our builds. Put on one zero, their energies agreed within 0.13 meV per atom in nine of ten, but about one magnetic run in fifty ended in another state."}, "notes": ["The hull is built from a list of measured and predicted phases of these elements, in the same method. Most of those were relaxed by a learned potential and then loosely by DFT, which in a few left the potential's cell as it was.", "The formation energy leaves out zero-point energy, which matters with so much hydrogen.", "The cohesive energy is relative to free atoms, and not to free molecules.", "An organic compound can lie far above the hull and still keep, since its bonds change only over high barriers.", "The groups are judged by their atoms' distances, and leave out bonds to metals.", "A label such as H1 counts that element's sites, in the structure's order.", "The formation energy is relative to N₂ molecules, H₂ molecules, α-Ga, graphite and Cl₂ molecules.", "Our list of phases has no other structure of this formula, so none was compared.", "In a crystal of molecules, the gap in r²SCAN+rVV10 was typically 35 to 45% narrower than by G₀W₀ in our tests."], "structure": {"cell": {"a": 6.279, "b": 10.687, "c": 9.519, "beta": 105.9}, "sites": [["N", "2a", 0.1139, -0.0012, 0.2641], ["H", "2a", 0.0882, 0.4963, 0.5919], ["H", "2a", 0.133, 0.8006, 0.2484], ["H", "2a", 0.1494, 0.4171, 0.2305], ["H", "2a", 0.1555, 0.3863, 0.9755], ["H", "2a", 0.1196, 0.0609, 0.7083], ["H", "2a", 0.1959, 0.5831, 0.7549], ["H", "2a", 0.2013, 0.416, 0.7587], ["H", "2a", 0.2414, 0.8633, 0.4271], ["H", "2a", 0.3933, 0.8802, 0.2962], ["H", "2a", 0.3302, 0.8395, 1.0102], ["H", "2a", 0.3671, 0.8279, 0.7601], ["H", "2a", 0.4327, 0.2098, 0.7917], ["Ga", "2a", 0.3132, 0.1449, 0.3715], ["C", "2a", 0.0361, 0.4702, 0.1453], ["C", "2a", 0.0409, 0.4533, -0.0005], ["C", "2a", 0.1079, 0.4985, 0.709], ["C", "2a", 0.1013, 0.0201, 0.1098], ["C", "2a", 0.1135, 0.05, 0.8205], ["C", "2a", 0.2278, 0.8774, 0.3118], ["C", "2a", 0.2501, 0.1087, 0.0786], ["C", "2a", 0.2605, 0.1206, 0.9311], ["C", "2a", 0.384, 0.1846, 0.191], ["C", "2a", 0.4185, 0.204, 0.9026], ["C", "2a", 0.4501, 0.7755, 0.9872], ["C", "2a", 0.4703, 0.7678, 0.8432], ["Cl", "2a", 0.0947, 0.2612, 0.4594], ["Cl", "2a", 0.4439, 0.5666, 0.4404]], "relaxed_in": "r²SCAN+rVV10", "before_relaxation": {"source": "a measured one from the Crystallography Open Database", "space_group": "P2_1", "cell": {"a": 6.552, "b": 10.833, "c": 9.601, "beta": 106.05}, "sites": [["N", "2a", 0.1145, 0, 0.2618], ["H", "2a", 0.0925, 0.4956, 0.6153], ["H", "2a", 0.1163, 0.8115, 0.2544], ["H", "2a", 0.1182, 0.4349, 0.2234], ["H", "2a", 0.1254, 0.3963, 0.9831], ["H", "2a", 0.1312, 0.0635, 0.7279], ["H", "2a", 0.1667, 0.5813, 0.7515], ["H", "2a", 0.1881, 0.4377, 0.7692], ["H", "2a", 0.2295, 0.8626, 0.4093], ["H", "2a", 0.3454, 0.8674, 0.2868], ["H", "2a", 0.3676, 0.8335, 0.9995], ["H", "2a", 0.3921, 0.8129, 0.7589], ["H", "2a", 0.4299, 0.2165, 0.8143], ["Ga", "2a", 0.311, 0.1385, 0.3729], ["C", "2a", 0.0189, 0.4764, 0.145], ["C", "2a", 0.0269, 0.455, 0.0025], ["C", "2a", 0.1026, 0.5035, 0.7166], ["C", "2a", 0.1069, 0.0205, 0.1088], ["C", "2a", 0.1229, 0.0548, 0.8257], ["C", "2a", 0.2105, 0.8739, 0.3074], ["C", "2a", 0.2518, 0.1082, 0.0832], ["C", "2a", 0.2617, 0.1225, 0.9358], ["C", "2a", 0.3795, 0.1806, 0.1951], ["C", "2a", 0.4133, 0.2079, 0.9101], ["C", "2a", 0.4656, 0.7748, 0.9794], ["C", "2a", 0.4812, 0.7637, 0.8349], ["Cl", "2a", 0.1102, 0.2559, 0.461], ["Cl", "2a", 0.4578, 0.5591, 0.445]]}}, "values": {"formation_energy_eV_per_atom": -0.168, "energy_above_hull_meV_per_atom": 158, "cohesive_energy_eV_per_atom": 4.85, "band_gap_eV": 3.25, "gap_is_direct": false, "least_direct_gap_eV": 3.27, "density_g_per_cm3": 1.68, "volume_Å3_per_atom": 10.97, "magnetic_order": "none", "covalent_groups_of_non_metals_per_formula_unit": {"C12H12N": 1}, "dimensions_of_bonding": 0, "is_polar": true, "nearest_neighbours_Å": {"H–C": 1.08, "C–C": 1.37, "N–C": 1.47, "Ga–C": 1.94, "Ga–Cl": 2.18}, "neighbours": {"N": "3 C (1 at 1.47, 1 at 1.48 and 1 at 1.49 Å) and 1 Ga at 2.08 Å", "H1, H2, H3, H4, H5, H6, H7, H8, H9, H10, H11 and H12": "1 C at 1.08 to 1.09 Å", "Ga": "1 C at 1.94 Å, 1 N at 2.08 Å and 2 Cl at 2.18 Å [GaCNCl₂, with angles of 89 to 122°]", "C1, C2, C5, C10, C11 and C12": "1 H at 1.08 to 1.09 Å and 2 C at 1.37 to 1.41 Å (C–C–C 120 to 121°)", "C3 and C6": "3 H at 1.09 Å and 1 N at 1.48 to 1.49 Å", "C4": "2 C at 1.37 and 1.42 Å and 1 N at 1.47 Å", "C7 and C8": "3 C at 1.41 to 1.43 Å", "C9": "2 C at 1.38 and 1.42 Å (119° apart) and 1 Ga at 1.94 Å", "Cl1 and Cl2": "1 Ga at 2.18 Å"}, "lowest_mixture_of_other_formulas": [{"formula": "CH4", "space_group": "I-43m", "share_of_atoms": 0.446, "formation_energy_eV_per_atom": -0.258, "structure_is_from": "the Materials Project"}, {"formula": "C", "share_of_atoms": 0.339}, {"formula": "Ga(NH3)Cl3", "space_group": "Pbca", "share_of_atoms": 0.191, "formation_energy_eV_per_atom": -1.016, "structure_is_by_analogy": true}, {"formula": "GaN", "space_group": "P6_3mc", "share_of_atoms": 0.024, "formation_energy_eV_per_atom": -0.713, "structure_is_from": "the Materials Project"}], "energy_above_that_mixture_meV_per_atom": 158}, "measured": ["Measured at an unlisted temperature: a = 6.552 Å, b = 10.833 Å, c = 9.601 Å and β = 106.05° (Inorganic Chemistry, 2000; COD 4300067). The relaxed volume is 6.2% smaller. In the measured cell, the relaxed fractional coordinates put every atom but H within 0.15 Å of its measured place, and every H within 0.33 Å. A measured place of H is often rough, above all where it was found with X-rays, which hardly see H and put it too near the atom that it is bonded to."], "notes_on_the_results": {"notes": ["DFT reaches this structure both by itself and after a learned potential has taken the relaxation's first steps. No distortion of lower symmetry was looked for, except any that an order of spins or orbitals brings, so the crystal may be unstable against one.", "Its volume ends 6% smaller than in the measured structure from which it began. The calculation leaves out thermal and zero-point expansion.", "The strongest bonds, judged by their lengths, form separate GaC₁₂NH₁₂Cl₂ groups, and the shortest contact between those is H–H at 2.39 Å. Between atoms other than H it is C–Cl at 3.40 Å.", "No moments survive from a start with parallel spins.", "The band gap is indirect, from a point near k = (0.09, 0.04, −0.16) to the zone-boundary point k = (0, 0, 0.5). At their nearest, the two edges' k-points lie 0.28 Å⁻¹ apart. The least direct gap lies at a point near k = (0, 0, 0.22). Here k is in the reciprocal axes of the conventional cell."]}, "run_times": {"relaxation_and_ground_state": ["The learned potential PET-MAD, first guess at the structure, which DFT may not use (56 atoms): 33 s on 4 vCPUs (Intel Xeon).", "r²SCAN+rVV10 single point, 2 runs (56 atoms, spin-polarised): 19 s (12 k-points) and 28 s (20 k-points) on 16 vCPUs (AMD EPYC).", "r²SCAN+rVV10 relaxation, 3 runs (56 atoms): from 26 s (12 k-points, 10 steps) to 52 s (12 k-points, 15 steps) on 16 vCPUs (AMD EPYC), summing to 1.8 min.", "r²SCAN+rVV10 single point with band energies, 2 runs (56 atoms, 20 k-points): 30 s (bands at 45 k-points) and 41 s (bands at 75 k-points) on 16 vCPUs (AMD EPYC).", "Together these used 62 vCPU-minutes."]}}